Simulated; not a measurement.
{"material": "amorphous Ge₀.₇Si₀.₃O₂ on monolayer WSe₂", "family": "amorphous insulators on monolayer channels", "design": {"channel": "WSe2", "host": "Ge", "guest": "Si", "share": 0.3, "nitrogen": 0}, "what": "one cell of amorphous Ge₀.₇Si₀.₃O₂", "formula": "Ge26O74Si11", "method": "Quenched from the melt with the learned potential PET-MAD, which also gave the vibrations, and relaxed with its cell in r²SCAN (our DFT code). The gap with vibrations is from one snapshot, so its difference from the gap at rest is noisy. A gap is at Γ. It passes over one filled level for every 20 anions, and up to as many empty ones that are spread over fewer than ten atoms. The optical permittivity is from r²SCAN in VASP.", "check_against_measurements": {"summary": "This method failed its check, against 20 barriers for holes by photoemission on MoS₂ and WS₂ of one or more layers. A change of insulator was 1.31 eV off (root mean square), where 0.5 was allowed and predicting no change gives 1.28. The values were 1.0 eV off, and the worst, one each of TiO₂ and ZnO, 2.5 eV. Three changes of channel on silica were 0.95 eV off, against 0.57. Six conduction edges by internal photoemission were from 0.4 eV too low to 1.4 eV too high. These figures are from before hydrogen was tethered to the anions in the melt. The channel's gap, which the barrier for electrons subtracts, is unchecked, as are the density, the permittivity and the bonds.", "properties": {}}, "caveats": ["By our own rule, a cell is partly crystallised if its cations' strongest Bragg peak is over half a perfect crystal's. Glassy ones have 0.15 to 0.4 of it, and some lie between.", "The hybrid's gaps of these glasses can miss those of real films by about 2 eV either way. Silica's is 9.9 eV against a measured 8.9 (Afanas'ev and Stesmans, 2000)."], "quench_ps": 13.8, "partly_crystallised": false, "density_g_cm3": 3.032, "optical_permittivity_zz": 2.283, "gap_ev": {"r2scan": 4.429, "hse06": 5.652, "dielectric_dependent_pbe0": 8.479, "dielectric_dependent_pbe0_with_vibrations": 8.166}, "cations": {"Ge": {"anions_around": 4.0, "median_bond_angstrom": 1.745}, "Si": {"anions_around": 4.0, "median_bond_angstrom": 1.624}}, "largest_force_left_ev_angstrom": 0.032, "structure_from_learned_potential": {"lattice_angstrom": [[12.22, 0.0, 0.0], [0.0, 12.22, 0.0], [0.0, 0.0, 12.22]], "sites_fractional": [["Ge", 0.6729, 0.9891, 0.4719], ["O", 0.4539, 0.9264, 0.2873], ["O", 0.2138, 0.1458, 0.5737], ["Si", 0.023, 0.1035, 0.3697], ["Si", 0.1135, 0.0009, 0.1731], ["Si", 0.0034, 0.7819, 0.6301], ["Si", 0.686, 0.6385, 0.7591], ["O", 0.9834, 0.4496, 0.7016], ["O", 0.3902, 0.8507, 0.8514], ["O", 0.2394, 0.981, 0.212], ["O", 0.2669, 0.8853, 0.4135], ["O", 0.0701, 0.8988, 0.0997], ["Ge", 0.7582, 0.2333, 0.1093], ["O", 0.9584, 0.5962, 0.3202], ["Ge", 0.0824, 0.0992, 0.6115], ["O", 0.5991, 0.5433, 0.7294], ["O", 0.5624, 0.0452, 0.1199], ["O", 0.6202, 0.1771, 0.7042], ["O", 0.2706, 0.7035, 0.5589], ["O", 0.0201, 0.0509, 0.4921], ["Si", 0.3553, 0.2976, 0.9173], ["O", 0.3491, 0.1095, 0.3856], ["O", 0.1189, 0.5407, 0.4724], ["O", 0.4374, 0.6873, 0.9822], ["O", 0.6557, 0.6932, 0.093], ["O", 0.9519, 0.6854, 0.5543], ["Ge", 0.8594, 0.4527, 0.7729], ["O", 0.9584, 0.4832, 0.1065], ["Ge", 0.1251, 0.2023, 0.9947], ["O", 0.2307, 0.7306, 0.9175], ["Si", 0.6473, 0.0337, 0.0161], ["O", 0.6435, 0.0505, 0.3483], ["O", 0.2639, 0.2132, 0.9635], ["O", 0.8599, 0.0621, 0.7713], ["Ge", 0.5923, 0.0514, 0.7636], ["Ge", 0.581, 0.9739, 0.2431], ["O", 0.7378, 0.2241, 0.2495], ["Ge", 0.3268, 0.9795, 0.325], ["Ge", 0.5537, 0.4898, 0.6059], ["O", 0.5067, 0.3588, 0.6349], ["O", 0.8647, 0.3871, 0.2918], ["O", 0.6432, 0.6927, 0.8718], ["O", 0.8857, 0.4096, 0.9071], ["Ge", 0.2088, 0.4572, 0.7974], ["O", 0.4112, 0.2461, 0.8074], ["O", 0.9637, 0.9261, 0.9161], ["Ge", 0.9796, 0.5819, 0.4633], ["Ge", 0.6152, 0.8381, 0.6088], ["O", 0.8076, 0.5851, 0.7782], ["O", 0.4472, 0.5706, 0.5579], ["O", 0.158, 0.3297, 0.7555], ["Ge", 0.246, 0.1928, 0.4403], ["Ge", 0.8188, 0.976, 0.6665], ["O", 0.1339, 0.175, 0.3539], ["Ge", 0.5379, 0.2849, 0.7525], ["O", 0.2716, 0.3356, 0.4284], ["O", 0.0648, 0.7367, 0.7397], ["Ge", 0.775, 0.4069, 0.538], ["O", 0.4527, 0.3187, 0.0055], ["O", 0.6594, 0.3224, 0.0642], ["O", 0.5622, 0.979, 0.5627], ["O", 0.5682, 0.5043, 0.0055], ["Si", 0.3583, 0.7264, 0.8828], ["Ge", 0.3398, 0.613, 0.6417], ["O", 0.0384, 0.151, 0.8941], ["O", 0.8915, 0.4768, 0.5004], ["O", 0.9197, 0.1808, 0.35], ["O", 0.684, 0.9385, 0.7245], ["O", 0.1099, 0.1161, 0.1064], ["Ge", 0.9709, 0.471, 0.2486], ["Ge", 0.989, 0.0361, 0.8303], ["O", 0.7881, 0.0434, 0.5437], ["O", 0.3079, 0.4204, 0.892], ["O", 0.4828, 0.8, 0.6508], ["O", 0.9968, 0.2016, 0.6677], ["O", 0.6927, 0.728, 0.6634], ["Ge", 0.7244, 0.8183, 0.0983], ["O", 0.6086, 0.3524, 0.8569], ["Ge", 0.2319, 0.8383, 0.5419], ["Ge", 0.5741, 0.6436, 0.9864], ["O", 0.3731, 0.647, 0.777], ["Ge", 0.1042, 0.6863, 0.8684], ["O", 0.7768, 0.3754, 0.6804], ["Ge", 0.1455, 0.4076, 0.4231], ["O", 0.0769, 0.3367, 0.005], ["O", 0.0299, 0.009, 0.2771], ["O", 0.7554, 0.1043, 0.0486], ["O", 0.7681, 0.2888, 0.4585], ["Si", 0.9782, 0.8445, 0.0202], ["O", 0.6798, 0.8716, 0.2238], ["O", 0.901, 0.861, 0.6621], ["Si", 0.9513, 0.3802, 0.02], ["O", 0.455, 0.027, 0.7436], ["O", 0.2813, 0.9191, 0.6482], ["O", 0.6952, 0.8446, 0.4861], ["O", 0.8887, 0.2792, 0.0787], ["O", 0.8665, 0.8198, 0.0885], ["O", 0.2525, 0.5031, 0.6684], ["O", 0.1141, 0.544, 0.8616], ["Ge", 0.0526, 0.3323, 0.659], ["O", 0.0956, 0.4083, 0.288], ["O", 0.5975, 0.0797, 0.9039], ["Ge", 0.4021, 0.8996, 0.7185], ["O", 0.6588, 0.4864, 0.51], ["O", 0.0144, 0.726, 0.9706], ["O", 0.0785, 0.0049, 0.7202], ["Si", 0.5713, 0.3749, 0.983], ["O", 0.0709, 0.328, 0.517], ["O", 0.6782, 0.9065, 0.9952], ["Si", 0.8242, 0.2705, 0.3389], ["O", 0.0907, 0.8444, 0.552]]}, "structure_after_r2scan": {"lattice_angstrom": [[12.184, 0.093, -0.119], [0.093, 12.851, -0.112], [-0.119, -0.112, 11.827]], "sites_fractional": [["Ge", 0.658, 0.0057, 0.505], ["O", 0.4639, 0.9195, 0.2835], ["O", 0.2276, 0.142, 0.5748], ["Si", 0.0283, 0.0932, 0.3658], ["Si", 0.122, 0.0038, 0.167], ["Si", 0.0215, 0.7655, 0.6142], ["Si", 0.6915, 0.6198, 0.7448], ["O", 0.9811, 0.4213, 0.6985], ["O", 0.3223, 0.8543, 0.8256], ["O", 0.2534, 0.9979, 0.1927], ["O", 0.2612, 0.8744, 0.3751], ["O", 0.09, 0.9038, 0.0892], ["Ge", 0.721, 0.261, 0.1067], ["O", 0.9556, 0.5623, 0.3188], ["Ge", 0.1017, 0.0905, 0.6126], ["O", 0.6064, 0.5283, 0.7177], ["O", 0.5608, 0.0358, 0.1226], ["O", 0.5992, 0.2058, 0.7702], ["O", 0.2986, 0.7029, 0.5283], ["O", 0.0282, 0.0483, 0.493], ["Si", 0.3389, 0.3347, 0.9625], ["O", 0.3565, 0.0936, 0.3845], ["O", 0.11, 0.5008, 0.4816], ["O", 0.4552, 0.7347, 0.9568], ["O", 0.6593, 0.7525, 0.0775], ["O", 0.9695, 0.6654, 0.5477], ["Ge", 0.8545, 0.4408, 0.7606], ["O", 0.9547, 0.4558, 0.099], ["Ge", 0.1266, 0.1968, 0.0015], ["O", 0.249, 0.6841, 0.9037], ["Si", 0.6343, 0.0499, 0.0091], ["O", 0.6237, 0.0555, 0.373], ["O", 0.2546, 0.2552, 0.0198], ["O", 0.896, 0.047, 0.7594], ["Ge", 0.5463, 0.0818, 0.7572], ["Ge", 0.5892, 0.9772, 0.2535], ["O", 0.7297, 0.2139, 0.2438], ["Ge", 0.335, 0.9728, 0.312], ["Ge", 0.5405, 0.467, 0.6042], ["O", 0.4752, 0.3649, 0.6693], ["O", 0.8681, 0.3616, 0.2915], ["O", 0.6629, 0.6762, 0.8632], ["O", 0.8607, 0.4077, 0.9015], ["Ge", 0.1972, 0.4673, 0.7949], ["O", 0.4002, 0.2676, 0.8638], ["O", 0.9826, 0.9129, 0.9014], ["Ge", 0.9741, 0.5528, 0.4675], ["Ge", 0.6326, 0.8297, 0.6457], ["O", 0.8156, 0.5713, 0.7531], ["O", 0.4384, 0.5464, 0.5474], ["O", 0.1801, 0.3444, 0.7312], ["Ge", 0.2545, 0.178, 0.4357], ["Ge", 0.8409, 0.9548, 0.6655], ["O", 0.1369, 0.1636, 0.3503], ["Ge", 0.5168, 0.3129, 0.7984], ["O", 0.2701, 0.3152, 0.4301], ["O", 0.0854, 0.7343, 0.7314], ["Ge", 0.7642, 0.3863, 0.5308], ["O", 0.4335, 0.3804, 0.0497], ["O", 0.6461, 0.3772, 0.1068], ["O", 0.5779, 0.0558, 0.6148], ["O", 0.5599, 0.554, 0.0382], ["Si", 0.3598, 0.7362, 0.8595], ["Ge", 0.3443, 0.6157, 0.6295], ["O", 0.1106, 0.1083, 0.8895], ["O", 0.8597, 0.4827, 0.5084], ["O", 0.9198, 0.1595, 0.3348], ["O", 0.7235, 0.9062, 0.728], ["O", 0.0942, 0.1184, 0.1138], ["Ge", 0.9691, 0.4438, 0.2442], ["Ge", 0.0242, 0.0181, 0.8243], ["O", 0.7977, 0.0187, 0.5413], ["O", 0.2844, 0.4397, 0.909], ["O", 0.5085, 0.8505, 0.7111], ["O", 0.0268, 0.1884, 0.6862], ["O", 0.6806, 0.7025, 0.6435], ["Ge", 0.7481, 0.8568, 0.1005], ["O", 0.5843, 0.3968, 0.8929], ["Ge", 0.2447, 0.8271, 0.51], ["Ge", 0.5831, 0.6765, 0.9828], ["O", 0.406, 0.6708, 0.7502], ["Ge", 0.1109, 0.6765, 0.8621], ["O", 0.7666, 0.362, 0.6774], ["Ge", 0.1397, 0.3773, 0.4199], ["O", 0.0419, 0.3039, 0.9712], ["O", 0.044, 0.9976, 0.2765], ["O", 0.6675, 0.1715, 0.0102], ["O", 0.7815, 0.2684, 0.4593], ["Si", 0.997, 0.8442, 0.0145], ["O", 0.7056, 0.8962, 0.2366], ["O", 0.9217, 0.8453, 0.6394], ["Si", 0.9288, 0.3616, 0.0079], ["O", 0.4056, 0.0529, 0.7508], ["O", 0.3109, 0.9209, 0.5929], ["O", 0.6298, 0.871, 0.5054], ["O", 0.8561, 0.2741, 0.0656], ["O", 0.8867, 0.8263, 0.0868], ["O", 0.2411, 0.54, 0.6815], ["O", 0.0888, 0.5422, 0.8527], ["Ge", 0.0601, 0.315, 0.6556], ["O", 0.0963, 0.3836, 0.2781], ["O", 0.5765, 0.0239, 0.888], ["Ge", 0.3851, 0.922, 0.7191], ["O", 0.6314, 0.4324, 0.4979], ["O", 0.0352, 0.7286, 0.9722], ["O", 0.1086, 0.9877, 0.7075], ["Si", 0.5538, 0.4286, 0.0228], ["O", 0.0554, 0.3033, 0.5071], ["O", 0.7367, 0.9677, 0.0174], ["Si", 0.827, 0.2494, 0.3322], ["O", 0.1054, 0.8209, 0.5304]]}, "run_times": ["r²SCAN and HSE06 on the channel in our DFT code, 2 runs (3 to 12 atoms): 24 to 45 s each on 16 vCPUs (AMD EPYC, Intel Xeon).", "melt, quench and vibrations of the glass with PET-MAD, 6 runs (111 atoms): 1,515 to 1,641 s each on 4 vCPUs (AMD EPYC).", "r²SCAN relaxation of the glass in our DFT code, 6 runs (111 atoms): 100 to 684 s each on 16 vCPUs (AMD EPYC).", "levels of the glass in our DFT code, once with HSE06 and twice with dielectric-dependent PBE0, 6 runs (111 atoms): 326 to 715 s each on 16 vCPUs (AMD EPYC, Intel Xeon).", "melt and quench of the film with PET-MAD, 16 runs (150 atoms): 1,009 to 2,237 s each on 4 vCPUs (AMD EPYC, Intel Xeon).", "relaxation of the sheet on the film with PET-MAD and D3, 16 runs (186 atoms): 239 to 808 s each on 4 vCPUs (AMD EPYC, Intel Xeon).", "r²SCAN+rVV10 relaxation of the stack in our DFT code, 16 runs (186 atoms): 89 to 171 s each on 16 vCPUs (AMD EPYC, Intel Xeon)."]}